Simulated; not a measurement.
{"formula": "FrReF8", "space_group": "P4/nmm", "property": "electric field gradients and quadrupole couplings", "method": {"name": "r²SCAN", "program": "dft", "known_error": "In our tests on 74 crystals, 83 quadrupole couplings of various elements lay typically 10% from the measured ones, and within 25% four times in five, though small ones can be far off."}, "notes": ["The gradients are for atoms at rest. Vzz is the tensor's principal value of largest size. A coupling is the size of eQVzz/h, for the isotope's tabulated quadrupole moment Q (Stone, IAEA, INDC(NDS)-0833, 2021). A site's number counts its element's sites in the structure's order. The gradients are calculated with harder PAW data than usual, which can change the gradients at elements other than Re by about a tenth.", "Spin–orbit coupling is left out, which can move the gradients at and beside Re. In our tests it moved some heavy elements' by next to nothing, and Bi's in Bi₂Se₃ by over half.", "The remaining notes are on the crystal's structure and ground state.", "Nearly all the compounds of Fr from which the hull is built are copies of like elements' compounds, so a missing competing phase is likelier than usual.", "The gap of a halide in r²SCAN is typically 25 to 35% too narrow, by our tests."], "structure": {"origin_choice": 2, "cell": {"a": 8.033, "c": 5.139}, "sites": [["Fr", "2a", 0.75, 0.25, 0], ["Re", "2c", 0.25, 0.25, 0.3846], ["F", "8i", 0.25, 0.0508, 0.5811], ["F", "8j", 0.1096, 0.1096, 0.1821]], "relaxed_in": "r²SCAN", "starting_structure": "a guess, made by putting other elements into another crystal's structure, with its cell estimated from like compounds, by learned potentials and a fit to DFT's volumes"}, "values": {"sites": {"Fr": {"Vzz_1e21_V_per_m2": 17.2, "asymmetry": 0.0}, "Re": {"Vzz_1e21_V_per_m2": 24.0, "asymmetry": 0.0, "Vzz_axis": "along c", "isotope": "187Re", "quadrupole_coupling_size_MHz": 1125, "highest_NQR_line_MHz": 338}, "F1": {"Vzz_1e21_V_per_m2": 18.3, "asymmetry": 0.41}, "F2": {"Vzz_1e21_V_per_m2": 18.2, "asymmetry": 0.3}}}, "ground_state": {"method": "r²SCAN", "program": "dft", "energy_above_hull_meV_per_atom": 0, "magnetic_order": "none"}, "notes_on_the_results": {"notes": ["By Löwdin's projections, Re's d orbitals hold 4.01 electrons, and dxy + dx²−y² − (dxz + dyz)/2 − dz² is +0.03, with z along the axis of Vzz. These counts move charge from anions to cations, so they compare only between sites with like neighbours, and to about 0.03 electron. A positive imbalance makes Vzz more positive, but uneven p orbitals, which aren't counted, often outweigh it."]}, "run_times": {"this_property": ["r²SCAN single point with electric field gradients (20 atoms, 128 k-points, 800 eV cutoff): 48 s on 4 vCPUs (Intel Xeon).", "r²SCAN single point (20 atoms, 128 k-points): 48 s on 4 vCPUs (Intel Xeon).", "Together these used 6.4 vCPU-minutes."]}}